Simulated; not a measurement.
{"formula": "Ca3AuSn3Bi2", "space_group": "P-62m", "property": "relaxed structure and formation energy", "method": {"name": "r²SCAN+rVV10", "program": "dft"}, "notes": ["A learned potential took the relaxation's first steps, and DFT finished it. No distortion of lower symmetry was looked for, except any that an order of spins or orbitals brings, so the crystal may be unstable against one.", "The values with spin–orbit coupling rest on a further run, with no atom moved. All the others leave it out.", "The hull is built from a list of measured and predicted phases of these elements, in the same method. Most of those were relaxed by a learned potential and then loosely by DFT, which in a few left the potential's cell as it was.", "In our tests the cohesive energies of 22 transition metals missed by 0.4 eV per atom on average, and a compound carries its elements' errors in proportion.", "Without spin–orbit coupling, which lowers free atoms of Tl, Pb, Bi and Po, the cohesive energy is too high.", "The states at the Fermi level are averaged over about 0.1 eV.", "Our list of phases has no other structure of this formula, so none was compared."], "caution": "Some of these results are doubtful; see the notes after them.", "values": {"formation_energy_eV_per_atom": -0.609, "energy_above_hull_meV_per_atom": 77, "cohesive_energy_eV_per_atom": 3.49, "band_gap_eV": 0.0, "states_at_fermi_level_per_eV_per_atom": 0.45, "unenhanced_sommerfeld_coefficient_mJ_per_K2_per_mol_of_atoms": 1.06, "density_g_per_cm3": 7.14, "volume_Å3_per_atom": 28.18, "magnetic_order": "none", "formation_energy_with_spin_orbit_eV_per_atom": -0.604, "band_gap_with_spin_orbit_eV": 0.0, "states_at_fermi_level_with_spin_orbit_per_eV_per_atom": 0.45, "dimensions_of_bonding": 3, "is_polar": false, "nearest_neighbours_Å": {"Au–Sn": 2.9, "Ca–Au": 3.15, "Sn–Bi": 3.22}, "neighbours": {"Ca": "1 Au at 3.15 Å, 4 Bi at 3.35 Å and 6 Sn (4 at 3.52 and 2 at 3.82 Å)", "Au": "6 Sn at 2.90 Å and 3 Ca at 3.15 Å", "Sn": "2 Au at 2.90 Å (98° apart), 2 Bi at 3.22 Å, 2 Sn at 3.28 Å and 6 Ca (4 at 3.52 and 2 at 3.82 Å)", "Bi": "3 Sn at 3.22 Å and 6 Ca at 3.35 Å"}, "lowest_mixture_of_other_formulas": [{"formula": "Ca11Bi10", "space_group": "I4/mmm", "share_of_atoms": 0.389, "formation_energy_eV_per_atom": -0.98, "structure_is_from": "the Materials Project"}, {"formula": "CaAuSn", "space_group": "Pnma", "share_of_atoms": 0.333, "formation_energy_eV_per_atom": -0.807, "structure_is_from": "the Materials Project"}, {"formula": "Sn", "share_of_atoms": 0.222}, {"formula": "CaBi2", "space_group": "Cmcm", "share_of_atoms": 0.056, "formation_energy_eV_per_atom": -0.641, "structure_is_from": "the Materials Project"}], "energy_above_that_mixture_meV_per_atom": 77}, "structure": {"cell": {"a": 8.172, "c": 4.386}, "sites": [["Ca", "3f", 0.3856, 0, 0], ["Au", "1a", 0, 0, 0], ["Sn", "3g", 0.7681, 0, 0.5], ["Bi", "2d", "1/3", "2/3", 0.5]], "relaxed_in": "r²SCAN+rVV10", "before_relaxation": {"source": "a calculated one from the Alexandria database", "space_group": "P-62m", "cell": {"a": 8.247, "c": 4.455}, "sites": [["Ca", "3f", 0.3856, 0, 0], ["Au", "1a", 0, 0, 0], ["Sn", "3g", 0.7666, 0, 0.5], ["Bi", "2d", "1/3", "2/3", 0.5]]}}, "notes_on_the_results": {"notes": ["In a separate calculation of its elastic constants at 0 K, a strain lowered the structure's energy, so it came out mechanically unstable. These values are for it undistorted.", "The formation energy is relative to fcc Ca, fcc Au, grey Sn and rhombohedral Bi.", "No moments survive from a start with parallel spins."], "on_the_method": {"known_error": "On compounds with a large volume per atom in our tests, it missed measured formation enthalpies by 0.06 eV per atom and volumes by 1.7% on average. Its competing phases and elements may have used any of our builds. Put on one zero, their energies agreed within 0.13 meV per atom in nine of ten, but about one magnetic run in fifty ended in another state."}}, "run_times": {"relaxation_and_ground_state": ["The learned potential PET-MAD, first guess at the structure, which DFT may not use (9 atoms): 14 s on 4 vCPUs (AMD EPYC).", "r²SCAN+rVV10 single point, 4 runs (9 atoms): from 12 s (200 k-points, light settings) to 24 s (200 k-points, spin-polarised, light settings) on 4 vCPUs (AMD EPYC), summing to 77 s.", "r²SCAN+rVV10 relaxation, 2 runs (9 atoms, 4 steps): 13 s (225 k-points) and 13 s (396 k-points) on 16 vCPUs (AMD EPYC).", "r²SCAN+rVV10 single point with band energies (9 atoms, 225 k-points, bands at 98 k-points): 13 s on 16 vCPUs (AMD EPYC).", "r²SCAN+rVV10 single point with density of states (9 atoms, 112 k-points, 896-point k-mesh for the density of states): 12 s on 16 vCPUs (AMD EPYC).", "r²SCAN+rVV10+SOC single point with density of states (9 atoms, 112 k-points, 896-point k-mesh for the density of states): 36 s on 16 vCPUs (AMD EPYC).", "Together these used 29 vCPU-minutes."]}}